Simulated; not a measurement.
{"formula": "YAlWO6", "space_group": "P-31c", "property": "spin–orbit splittings at the band edges", "method": {"name": "r²SCAN with spin–orbit coupling", "program": "dft", "known_error": "In our tests on 11 semiconductors with no atom heavier than tellurium, r²SCAN's split-off energies were typically 5% under the measured ones (in Carrier and Wei, arXiv:cond-mat/0403409), while its gaps are usually too narrow, and its spin splittings have had only one test against measurement (Sakano et al., arXiv:1205.3005)."}, "notes": ["The bands, and so the gap, were made self-consistent with spin–orbit coupling, with no atom moved.", "The crystal has an inversion, which with time reversal keeps every level twofold, so no band's spins are split.", "Coordinates of k are in the reciprocal axes of the conventional cell.", "The remaining notes are on the crystal's structure and ground state.", "In a wide-gap oxide of Ti, V, Nb, Ta, Mo or W, the gap in r²SCAN is typically 0 to 15% below the measured edge of absorption, by our tests."], "structure": {"cell": {"a": 5.009, "c": 9.733}, "sites": [["Y", "2b", 0, 0, 0], ["Al", "2c", "1/3", "2/3", 0.25], ["W", "2d", "2/3", "1/3", 0.25], ["O", "12i", 0.0024, 0.3674, 0.1421]], "relaxed_in": "r²SCAN", "starting_structure": "a calculated one from the Alexandria database"}, "values": {"r²SCAN_gap_without_the_coupling_eV": 3.55, "r²SCAN_gap_with_the_coupling_eV": 3.47, "valence_top_at": "near k = (0.33, 0, 0)", "conduction_bottom_at": "Γ", "valence_spin_splitting_meV": 0, "valence_spin_splitting_coefficient_α_eV_Å": 0, "conduction_spin_splitting_meV": 0, "conduction_spin_splitting_coefficient_α_eV_Å": 0}, "ground_state": {"method": "r²SCAN", "program": "dft", "energy_above_hull_meV_per_atom": 28, "magnetic_order": "none"}, "notes_on_the_results": {"notes": ["Without the coupling, neither edge is a threefold level that lies clear of the other bands, so no split-off energy is given."]}, "run_times": {"this_property": ["r²SCAN+SOC single point with band energies (18 atoms, 48 k-points, with a search for the band edges over many further k-points): 11 s on 16 vCPUs (AMD EPYC)."]}}